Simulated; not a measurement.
{"formula": "YbGa5", "space_group": "I4/mmm", "property": "orbital make-up of the electronic states", "method": {"name": "r²SCAN, with Löwdin's projections of the states", "program": "our DFT code", "known_error": "In our tests on 61 crystals, our DFT code and VASP agreed within 0.05 eV on a centre and 1 point on a share nine times in ten, but another choice of orbitals often changes a share by 10 to 60% of itself, and typically moves a centre by 0.1 eV, or by 0.3 for an early metal's d and 0.7 for a metal's p."}, "notes": ["Our DFT code projects the states on free atoms' orbitals, made orthogonal by Löwdin's method, and our own script averages over energy, so counts and shares are approximate.", "A shell's centre is the mean energy of the middle 80% of its filled states, over all its element's atoms, and its marks are the means around their 10% and 90% points. Its count includes its share of the bonds, so a formally empty shell has one too.", "Energies are from the Fermi level, and states are counted down to −12 eV, or −17 for Yb 5d, Ga 4s and Ga 4p. A shell may have gaps between its marks, so its centre is a mean and needn't be a level. Weight in a distant band can pull a mark far out, and the centre too.", "Densities of states are of both spins, and are converged to about 5%, except beside narrow peaks and in dips. Those at the Fermi level are averaged over about 0.1 eV, so beside a steep edge they take in its tail.", "The rest of the states lies in shells that aren't named, such as most elements' outer s, or in no orbital, as between the atoms. Most metals' empty p shells aren't projected on, so their neighbours' counts and shares take in part of that weight.", "The d shell of Yb is wide enough to take in part of the neighbours' states, so its weight in the filled states and at the Fermi level can be too high.", "These states are calculated without spin–orbit coupling, which would split Yb 4f.", "The remaining notes are on the crystal's structure and ground state.", "r²SCAN binds trivalent Yb too weakly, by about 0.6 eV for each Yb atom beyond its usual error, and divalent YbCl₂ by 0.4, in our tests against measurement. It also puts Yb's filled 4f levels too high, which narrows the gap of a compound of divalent Yb or closes it."], "values": {"filled_shells": {"Yb 5d": {"electrons_per_atom": 1.8, "centre_eV": -4.1, "lower_mark_eV": -9.5, "upper_mark_eV": -0.6}, "Yb 4f": {"electrons_per_atom": 13.8, "centre_eV": -0.49, "lower_mark_eV": -0.6, "upper_mark_eV": -0.4}, "Ga 4s": {"electrons_per_atom": 1.0, "centre_eV": -7.01, "lower_mark_eV": -10.6, "upper_mark_eV": -2.5}, "Ga 4p": {"electrons_per_atom": 2.1, "centre_eV": -3.95, "lower_mark_eV": -8.9, "upper_mark_eV": -1.1}}, "states_at_the_fermi_level_per_eV_per_atom": 0.29, "mean_states_per_eV_per_atom_in_ranges_from_the_fermi_level": {"−1.5 to 0 eV": 1.77, "−0.3 to 0 eV": 0.3, "0 to 0.3 eV": 0.33, "0 to 1.5 eV": 0.37}, "shares_at_the_fermi_level_percent": {"Ga 4p": 45, "Yb 5d": 21, "Yb 4f": 20, "Ga 4s": 12, "the rest": 3}, "states_at_the_fermi_level_per_eV_per_atom_of_its_element": {"Yb 5d": 0.37, "Yb 4f": 0.34, "Ga 4s": 0.041, "Ga 4p": 0.16}}, "structure": {"cell": {"a": 4.238, "c": 25.854}, "sites": [["Yb", "4e", 0, 0, 0.1472], ["Ga", "4d", 0, 0.5, 0.25], ["Ga", "4e", 0, 0, 0.3059], ["Ga", "4e", 0, 0, 0.3991], ["Ga", "8g", 0, 0.5, 0.0474]], "relaxed_in": "r²SCAN", "starting_structure": "a calculated one from the Materials Project"}, "ground_state": {"method": "r²SCAN", "program": "our DFT code", "energy_above_hull_meV_per_atom": 5, "magnetic_order": "none"}, "notes_on_the_results": {"notes": ["Within 1.5 eV of the Fermi level the density of states, per eV and atom and averaged over about 0.1 eV, is highest (10.74) at −0.50 eV. It stays above half of that from −0.58 to −0.38 eV. Within 1.5 eV of the Fermi level it is lowest (0.24) at +0.45 eV.", "The remaining notes are on the crystal's structure and ground state.", "Spin–orbit coupling takes the ground state's density of states at the Fermi level from 0.29 to 0.43 per eV per atom."]}, "run_times": {"this_property": ["Our DFT code, r²SCAN single point with density of states (12 atoms, 9×9×9 k-mesh, 16×16×16 k-mesh for the density of states): 52 s on 16 vCPUs (AMD EPYC)."]}}